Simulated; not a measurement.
{"formula": "C10H14DyN3O10", "space_group": "P-1", "property": "refractive index and optical absorption", "method": {"name": "r²SCAN+rVV10 by independent particles, moved to HSE06's gap, without excitons, local fields, phonons or spin–orbit coupling", "program": "our DFT code", "known_error": "In our tests on three crystals of molecules or rare-gas atoms the refractive index was 6 to 9% too high, partly because their relaxed cells are denser than the measured ones."}, "notes": ["Local fields, which are strong in a molecule or a molecular ion, would lower the index most along its bonds, and can halve the birefringence, though they hardly changed a carbonate's. The 4f electrons of Dy are held in the core, so every transition from or to them is missing, and the real crystal can absorb light below these onsets.", "The onsets rest on HSE06's gap, which is too narrow in such crystals, and leave out excitons, which lower a real edge and so take back much of that error, or reverse it. In our two tests, that gap lay 0.3 and 0.4 eV above the measured edge of absorption.", "The remaining notes are on the crystal's structure and ground state.", "Dy is calculated as trivalent, with its 4f electrons held in the core, so their moment and levels are left out. Its PAW file is pslibrary's, regenerated with an added f projector that was set by agreement with VASP.", "The gap in r²SCAN+rVV10 is usually too narrow, but the 4f levels that are left out, above all Pr's and Tb's, can really lie inside a wide gap, and make the real one narrower still."], "structure": {"cell": {"a": 8.702, "b": 9.167, "c": 10.938, "alpha": 68.35, "beta": 84.25, "gamma": 68.88}, "sites": [["N", "2i", 0.0659, 0.0899, 0.0981], ["N", "2i", 0.1237, 0.6387, 0.6566], ["N", "2i", 0.2814, 0.146, 0.5618], ["H", "2i", 0.0561, 0.6357, 0.3816], ["H", "2i", 0.1007, 0.0995, 0.8156], ["H", "2i", 0.1797, 0.0269, 0.3579], ["H", "2i", 0.2233, 0.1662, 0.7177], ["H", "2i", 0.2277, 0.4463, 0.445], ["H", "2i", 0.2589, 0.6391, 0.3497], ["H", "2i", 0.2799, 0.7832, 0.7383], ["H", "2i", 0.3577, 0.0793, 0.2976], ["H", "2i", 0.3157, 0.8237, 0.9414], ["H", "2i", 0.3785, 0.8822, 0.4244], ["H", "2i", 0.3834, 0.7359, 0.1549], ["H", "2i", 0.4416, 0.9157, 0.0764], ["H", "2i", 0.4639, 0.2349, 0.7684], ["H", "2i", 0.4866, 0.3875, 0.3561], ["Dy", "2i", 0.0848, 0.3802, 0.8857], ["C", "2i", 0.1806, 0.565, 0.3635], ["C", "2i", 0.2902, 0.0872, 0.4833], ["C", "2i", 0.2903, 0.4175, 0.0886], ["C", "2i", 0.3022, 0.0145, 0.3849], ["C", "2i", 0.3133, 0.4406, 0.2035], ["C", "2i", 0.4005, 0.7251, 0.7871], ["C", "2i", 0.4247, 0.3228, 0.0367], ["C", "2i", 0.4204, 0.7499, 0.902], ["C", "2i", 0.4679, 0.3703, 0.2667], ["C", "2i", 0.485, 0.7833, 0.1381], ["O", "2i", 0.0449, 0.8306, 0.9924], ["O", "2i", 0.0565, 0.9712, 0.1955], ["O", "2i", 0.0382, 0.6715, 0.7504], ["O", "2i", 0.1423, 0.4816, 0.0297], ["O", "2i", 0.1692, 0.5359, 0.2444], ["O", "2i", 0.1742, 0.1635, 0.8032], ["O", "2i", 0.148, 0.7465, 0.5597], ["O", "2i", 0.1878, 0.1375, 0.0847], ["O", "2i", 0.1839, 0.4833, 0.6708], ["O", "2i", 0.3837, 0.311, 0.9226]], "relaxed_in": "r²SCAN+rVV10", "starting_structure": "a measured one from the Crystallography Open Database"}, "values": {"refractive_index_at_long_wavelengths": 1.67, "electronic_permittivity": 2.79, "refractive_index_at_589_nm": 1.7, "refractive_index_at_589_nm_by_polarisation": {"at 30° from b": 1.61, "at 34° from a": 1.72, "at 6° from c": 1.77}, "birefringence_at_long_wavelengths": 0.145, "birefringence_at_589_nm": 0.161, "abbe_number": 29, "onset_of_direct_absorption_at_1_per_μm_eV": 3.59, "onset_above_band_gap_eV": 0.09, "onset_of_direct_absorption_at_10_per_μm_eV": 5.28, "direct_absorption_at_589_nm_per_μm": 0, "efficiency_of_an_ideal_solar_cell_0.5_μm_thick_by_direct_absorption_percent": 0.8}, "ground_state": {"method": "r²SCAN+rVV10", "program": "our DFT code", "energy_above_hull_meV_per_atom": 430, "magnetic_order_without_4f_moments": "none"}, "notes_on_the_results": {"notes": ["Every transition is moved up by 0.96 eV, which makes the least direct gap 3.50 eV, as in HSE06. That is also its band gap.", "The transition across r²SCAN+rVV10's least direct gap, at Γ, is forbidden or nearly so: its Kane energy 2|p|²/m is under 0.01 eV. The first transition at that point whose mean Kane energy is 1 eV or more lies 1.84 eV higher.", "Some polarisation reaches 1 per μm at 3.54 eV, and each has done so by 4.44 eV. But they don't all reach it at once until 5.33 eV.", "Up to 11 eV, the mean ε₂, smoothed by 0.1 eV, has 5 peaks, of which the lowest in energy and the most prominent are 0.22 at 3.7 eV, 3.2 at 5.5 eV, 3.9 at 6.3 eV and 2.7 at 9.3 eV.", "The remaining notes are on the crystal's structure and ground state.", "Its volume ends 6% smaller than in the measured structure from which it began. The calculation leaves out thermal and zero-point expansion."]}, "run_times": {"this_property": ["Our DFT code, HSE06 single point with band energies (76 atoms, 12 k-points, bands at 7 k-points): 11 min on 32 vCPUs (Intel Xeon).", "Our DFT code, r²SCAN+rVV10 single point with independent-particle optics (76 atoms, 36 k-points, 333 bands, k·p interpolation between the k-points): 2.4 min on 16 vCPUs (Intel Xeon).", "Our DFT code, r²SCAN+rVV10 single point with independent-particle optics (76 atoms, 36 k-points, 1 k-point for the optics, 116 empty bands): 99 s on 16 vCPUs (Intel Xeon).", "Together these used 7.1 vCPU-hours."]}}